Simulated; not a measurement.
{"material": "amorphous SiO₂/largely crystalline HfO₂ with an oxide layer of 75% Gd and 25% Ra", "family": "dipole layers between amorphous silica and largely crystalline hafnia", "design": {"dopant": "Gd", "codopant": "Ra", "share": 25}, "added_cations_1e14_per_cm2": {"Gd": 5.44, "Ra": 1.81}, "method": "Learned potentials made this structure. NEP89 quenched the two films, and PET-MAD relaxed them, and then, with every mass set to 25 u, melted the middle of the stack at 5000 K, held it at 3200 K for 4.5 ps, cooled it to 1400 K in 9 ps and then to 100 K, and relaxed it. r²SCAN in VASP at 420 eV (PAW, Γ point, dipole correction) then relaxed it for up to 12 steps, towards 0.12 eV/Å. Atoms tagged 0 stayed where the potentials put them, and those tagged 2 moved as one body. A threshold shift is the vacuum step of a blank, which is the same stack with a layer of HfO₂, less this stack's. The learned potential is poor for open 4f shells, so it melted Y in place of Gd, and only the DFT relaxation tells the two apart. There Gd is trivalent, with its 4f electrons held in the core, so their levels are left out of the gap. Our DFT code has no PAW file of Eu, Gd or Yb with 4f in the core, so VASP calculated these cells. The undoped ones are our DFT code's.", "check_against_measurements": "This method missed its check: for six elements, differences between mean shifts were 0.32 V off, where 0.25 was allowed and predicting no change gives 0.44. That supports a large change's direction, and not its size. The other quantities are unchecked. Measured with Gd alone, in other stacks: about −0.35 V from a cap of unknown dose, though +0.11 V without the gate's silicon overlayer (Caraveo-Frescas et al., Applied Physics Letters, 2012). No measured shift was compared for Ra.", "limits": "There is no silicon channel, gate metal or fixed charge, and the layer was put at the interface by hand. The potentials have no explicit long-range electrostatics. PET-MAD's energies favour large dipoles more than r²SCAN's do, so it probably exaggerates differences between layers. The slab's free faces can set its gap. The melt's height is fixed by an assumed volume for each oxide, which the added thickness mostly repeats.", "note": "This is one small glass. Its step scatters from glass to glass by 0.6 to 1.2 V, depending on the layer, so only the mean of many is a prediction. A state's shares are of its weight inside VASP's PAW spheres, and another division would give other shares.", "zero_of_the_shifts": "The blank only adds HfO₂ to HfO₂, which should shift nothing, yet its vacuum step lies 0.26 ± 0.05 V from that of the stack with no layer, for an unknown cause. So the zero of these shifts is unsure by about that much, and those from the blank were mostly more negative than the measured ones.", "threshold_shift_of_all_cells_V": {"mean": -0.665, "standard_error": 0.073, "cells": 128, "mean_from_the_stack_with_no_layer": -0.4}, "r2SCAN": {"vacuum_step_hafnia_less_silica_eV": -1.843, "slab_gap_eV": 3.986, "highest_filled_state_shares": {"Si": 0.0, "O": 0.92, "Hf": 0.04, "Gd": 0.03, "Ra": 0.0}, "lowest_empty_state_shares": {"Si": 0.0, "O": 0.15, "Hf": 0.85, "Gd": 0.0, "Ra": 0.0}, "threshold_shift_V": -0.132, "largest_force_left_eV_per_angstrom": 0.058, "dopants": {"Gd": {"effective_coordination_number": 5.15, "oxygen_bond_angstrom": 2.277, "share_of_its_oxygens_on_Si": 0.54, "share_of_its_oxygens_on_Hf": 0.5}, "Ra": {"effective_coordination_number": 6.52, "oxygen_bond_angstrom": 2.751, "share_of_its_oxygens_on_Si": 0.21, "share_of_its_oxygens_on_Hf": 0.79}}, "Si_O_Si_bridges": 44, "oxygens_on_one_Si": 10, "O_O_bonds": 0}, "structure_from_the_learned_potentials": {"cell_angstrom": [10.5, 10.5, 30.0], "elements": "Si Si O O O Si O Si Si O O Si O O Si O O O O O O Si O O Si Si Si Si O O O Si O O O O Si O Si O O O O O Si O O O Si O O Si O Si O O Si O O O Si O Si O O O O O Si O Si O O O O Hf O Hf O Hf O O Hf O Hf Hf O O Hf O O O Hf O Hf O Hf O O O Hf O Hf O Hf Hf O Hf O O O O O O O O O O O O Hf O O O O Hf Hf O O Hf O O O Hf Hf Hf O Hf O O Hf O O O Gd O Ra O Ra O O Gd O O Gd O Gd Gd O O O O Gd", "tags": "0110110001000111101101101011110110011101111111001001001110100000110001002121111122221222211212122111112211122121112121212212121212222122211122111111111111111111111", "positions_angstrom": [[5.265, 9.789, 6.498], [7.546, 5.792, 9.535], [10.279, 10.302, 14.508], [4.364, 3.748, 6.903], [7.981, 6.106, 15.054], [1.064, 6.455, 12.65], [2.082, 4.79, 7.554], [4.171, 7.804, 8.512], [0.012, 1.104, 7.225], [4.009, 9.946, 12.164], [4.382, 6.175, 8.231], [0.307, 8.926, 6.234], [2.952, 1.602, 7.708], [0.446, 2.346, 13.826], [7.57, 8.169, 11.165], [8.932, 3.997, 13.934], [10.177, 5.016, 16.036], [5.263, 8.869, 7.876], [9.959, 3.213, 11.518], [8.312, 9.589, 11.864], [6.665, 4.502, 9.024], [4.524, 8.475, 11.566], [1.789, 2.932, 9.445], [0.81, 10.486, 6.337], [0.96, 0.815, 14.084], [8.231, 9.89, 6.47], [3.989, 6.136, 13.863], [7.149, 7.243, 14.18], [4.431, 4.568, 13.444], [1.647, 0.374, 12.689], [0.596, 0.721, 8.723], [9.388, 5.371, 14.712], [10.244, 6.365, 13.743], [3.448, 6.298, 5.862], [4.139, 8.991, 5.572], [7.759, 7.274, 12.655], [2.996, 0.673, 11.86], [7.209, 2.192, 10.57], [2.056, 1.378, 9.041], [4.211, 7.285, 12.614], [8.952, 8.149, 10.117], [2.308, 5.944, 13.53], [6.723, 6.946, 10.324], [5.196, 3.804, 11.067], [10.067, 4.592, 10.633], [3.565, 2.132, 12.371], [1.498, 8.148, 5.443], [10.365, 4.466, 9.03], [9.597, 2.777, 13.021], [6.758, 9.815, 5.812], [2.825, 8.132, 7.653], [6.186, 3.215, 9.899], [8.307, 6.558, 8.323], [2.994, 7.885, 6.046], [3.96, 8.105, 10.091], [2.77, 0.633, 10.266], [4.777, 3.287, 12.519], [8.932, 0.849, 6.862], [0.989, 7.997, 12.304], [9.318, 9.075, 5.544], [3.603, 5.219, 7.123], [0.397, 2.699, 7.115], [4.455, 2.186, 7.51], [5.073, 0.924, 6.673], [8.595, 5.233, 10.663], [0.692, 5.479, 11.402], [5.297, 2.321, 8.909], [10.45, 8.149, 7.652], [1.056, 3.74, 8.223], [6.084, 8.997, 11.412], [9.045, 8.014, 8.481], [8.076, 9.159, 7.904], [2.164, 5.725, 24.498], [10.484, 7.353, 19.451], [9.16, 5.725, 24.494], [9.212, 8.747, 19.043], [0.712, 1.872, 18.497], [3.964, 5.946, 20.387], [2.272, 7.066, 20.495], [7.604, 0.762, 20.456], [9.153, 2.915, 24.554], [2.159, 0.474, 24.504], [0.411, 1.766, 24.132], [0.415, 0.513, 22.548], [7.377, 9.828, 16.507], [9.167, 9.604, 23.034], [9.165, 0.476, 24.505], [0.41, 3.239, 22.745], [3.912, 7.014, 24.13], [6.713, 5.276, 18.576], [5.569, 7.215, 20.787], [5.662, 8.164, 24.557], [7.212, 5.917, 20.453], [5.658, 0.474, 24.49], [2.219, 8.426, 19.004], [7.42, 0.507, 22.548], [2.163, 4.352, 23.026], [9.291, 1.841, 20.408], [2.254, 4.535, 20.867], [2.142, 1.885, 20.624], [5.562, 3.52, 18.745], [8.664, 1.248, 16.534], [9.158, 4.35, 23.028], [7.398, 5.761, 22.548], [0.57, 5.78, 20.447], [3.745, 0.607, 20.422], [0.586, 9.844, 18.833], [5.655, 4.354, 23.03], [2.164, 2.916, 24.555], [9.107, 5.024, 20.733], [2.162, 8.167, 24.556], [2.327, 3.517, 16.987], [2.16, 9.841, 20.884], [6.818, 2.339, 19.642], [7.417, 8.485, 22.745], [9.203, 9.805, 20.827], [5.657, 5.722, 24.508], [7.369, 10.113, 18.751], [3.9, 0.505, 22.542], [0.834, 4.799, 18.721], [5.663, 9.596, 23.027], [5.655, 2.915, 24.555], [4.224, 7.248, 18.683], [3.913, 8.481, 22.737], [3.866, 9.748, 18.926], [3.907, 1.765, 24.124], [2.232, 3.255, 18.975], [3.909, 3.229, 22.729], [5.609, 4.562, 20.842], [7.411, 7.014, 24.132], [0.415, 8.485, 22.735], [0.417, 5.762, 22.543], [7.405, 3.235, 22.735], [0.485, 0.772, 20.355], [0.415, 7.018, 24.126], [2.164, 9.602, 23.028], [3.916, 5.758, 22.546], [5.693, 8.643, 19.265], [6.206, 0.609, 15.57], [6.13, 8.37, 17.228], [7.408, 1.768, 24.126], [9.167, 8.164, 24.557], [9.225, 9.084, 17.07], [3.876, 4.727, 18.729], [5.359, 6.329, 16.897], [6.061, 3.42, 16.791], [9.086, 3.516, 18.171], [8.489, 1.64, 13.244], [3.904, 2.167, 15.609], [7.636, 7.623, 19.504], [5.67, 10.142, 20.823], [1.716, 5.591, 16.609], [1.798, 7.641, 17.316], [5.88, 2.412, 13.333], [9.688, 8.708, 13.221], [4.073, 2.081, 18.975], [6.91, 0.718, 12.023], [7.316, 2.362, 15.156], [7.627, 8.684, 14.772], [5.646, 6.754, 14.51], [1.838, 0.766, 15.429], [3.673, 5.982, 15.531], [0.146, 0.3, 16.83]]}, "structure_after_r2SCAN": {"cell_angstrom": [10.5, 10.5, 30.0], "elements": "Si Si O O O Si O Si Si O O Si O O Si O O O O O O Si O O Si Si Si Si O O O Si O O O O Si O Si O O O O O Si O O O Si O O Si O Si O O Si O O O Si O Si O O O O O Si O Si O O O O Hf O Hf O Hf O O Hf O Hf Hf O O Hf O O O Hf O Hf O Hf O O O Hf O Hf O Hf Hf O Hf O O O O O O O O O O O O Hf O O O O Hf Hf O O Hf O O O Hf Hf Hf O Hf O O Hf O O O Gd O Ra O Ra O O Gd O O Gd O Gd Gd O O O O Gd", "tags": "0110110001000111101101101011110110011101111111001001001110100000110001002121111122221222211212122111112211122121112121212212121212222122211122111111111111111111111", "positions_angstrom": [[5.265, 9.789, 6.498], [7.552, 5.787, 9.534], [10.417, 10.4, 14.392], [4.364, 3.748, 6.903], [8.133, 6.161, 14.98], [1.185, 6.489, 12.591], [2.082, 4.79, 7.554], [4.171, 7.804, 8.512], [0.012, 1.104, 7.225], [4.085, 10.022, 12.144], [4.382, 6.175, 8.231], [0.307, 8.926, 6.234], [2.952, 1.602, 7.708], [0.54, 2.44, 13.726], [7.619, 8.21, 11.111], [9.077, 4.116, 13.759], [10.373, 5.046, 15.87], [5.263, 8.869, 7.876], [10.022, 3.186, 11.391], [8.332, 9.688, 11.718], [6.665, 4.502, 9.024], [4.552, 8.534, 11.54], [1.792, 2.931, 9.443], [0.81, 10.486, 6.337], [1.079, 0.916, 13.924], [8.231, 9.89, 6.47], [4.089, 6.239, 13.804], [7.377, 7.332, 14.07], [4.485, 4.686, 13.392], [1.636, 0.431, 12.484], [0.596, 0.721, 8.723], [9.544, 5.457, 14.589], [10.352, 6.515, 13.648], [3.448, 6.298, 5.862], [4.139, 8.991, 5.572], [7.951, 7.332, 12.541], [3.067, 0.738, 11.799], [7.194, 2.188, 10.592], [2.056, 1.378, 9.041], [4.209, 7.368, 12.585], [9.031, 8.138, 10.111], [2.362, 6.006, 13.596], [6.75, 6.983, 10.291], [5.215, 3.816, 11.078], [10.092, 4.616, 10.616], [3.626, 2.162, 12.378], [1.498, 8.148, 5.443], [10.365, 4.466, 9.03], [9.688, 2.827, 12.909], [6.758, 9.815, 5.812], [2.825, 8.132, 7.653], [6.184, 3.214, 9.905], [8.307, 6.558, 8.323], [2.994, 7.885, 6.046], [3.972, 8.152, 10.078], [2.876, 0.658, 10.206], [4.813, 3.348, 12.56], [8.932, 0.849, 6.862], [1.222, 8.0, 12.13], [9.318, 9.075, 5.544], [3.603, 5.219, 7.123], [0.397, 2.699, 7.115], [4.455, 2.186, 7.51], [5.073, 0.924, 6.673], [8.615, 5.249, 10.665], [0.744, 5.454, 11.409], [5.297, 2.321, 8.909], [10.45, 8.149, 7.652], [1.056, 3.74, 8.223], [6.121, 8.993, 11.424], [9.045, 8.014, 8.481], [8.076, 9.159, 7.904], [2.591, 5.974, 24.311], [10.89, 7.559, 19.337], [9.587, 5.974, 24.308], [9.623, 8.933, 18.91], [1.144, 2.067, 18.34], [4.362, 6.172, 20.227], [2.67, 7.266, 20.328], [8.005, 0.93, 20.275], [9.58, 3.165, 24.367], [2.586, 0.724, 24.317], [0.838, 2.016, 23.945], [0.842, 0.762, 22.362], [7.792, 9.92, 16.338], [9.593, 9.853, 22.848], [9.592, 0.725, 24.319], [0.837, 3.488, 22.559], [4.339, 7.264, 23.944], [7.141, 5.443, 18.448], [5.989, 7.406, 20.606], [6.088, 8.414, 24.371], [7.636, 6.118, 20.278], [6.084, 0.724, 24.304], [2.618, 8.608, 18.834], [7.847, 0.757, 22.361], [2.59, 4.602, 22.84], [9.692, 1.992, 20.206], [2.669, 4.758, 20.707], [2.567, 2.094, 20.445], [5.939, 3.725, 18.645], [8.939, 1.366, 16.456], [9.584, 4.599, 22.842], [7.825, 6.01, 22.361], [0.981, 5.974, 20.27], [4.158, 0.817, 20.235], [0.982, 10.035, 18.693], [6.082, 4.604, 22.844], [2.591, 3.166, 24.368], [9.528, 5.223, 20.596], [2.589, 8.416, 24.369], [2.775, 3.727, 16.829], [2.59, 10.063, 20.712], [7.17, 2.491, 19.519], [7.843, 8.734, 22.559], [9.612, 10.0, 20.68], [6.084, 5.972, 24.322], [7.768, 10.272, 18.589], [4.327, 0.755, 22.356], [1.224, 4.991, 18.559], [6.09, 9.846, 22.84], [6.081, 3.164, 24.368], [4.592, 7.473, 18.554], [4.34, 8.731, 22.551], [4.271, 9.968, 18.739], [4.334, 2.015, 23.937], [2.626, 3.481, 18.779], [4.336, 3.478, 22.543], [6.023, 4.777, 20.693], [7.838, 7.264, 23.945], [0.842, 8.734, 22.549], [0.843, 6.012, 22.356], [7.831, 3.484, 22.549], [0.913, 0.989, 20.171], [0.842, 7.268, 23.939], [2.59, 9.852, 22.842], [4.343, 6.008, 22.36], [6.1, 8.819, 19.097], [6.605, 0.62, 15.327], [6.526, 8.504, 17.098], [7.834, 2.018, 23.94], [9.594, 8.414, 24.371], [9.616, 9.196, 16.941], [4.299, 4.946, 18.599], [5.697, 6.424, 16.732], [6.349, 3.628, 16.698], [9.424, 3.686, 18.086], [8.578, 1.707, 13.165], [4.27, 1.833, 15.85], [8.057, 7.819, 19.375], [6.077, 10.321, 20.657], [1.95, 5.734, 16.379], [2.134, 7.81, 17.195], [5.915, 2.526, 13.418], [9.899, 8.868, 12.946], [4.466, 2.281, 18.795], [6.872, 0.739, 12.104], [7.564, 2.533, 15.1], [7.96, 8.74, 14.642], [5.858, 6.916, 14.352], [2.071, 0.863, 15.174], [3.909, 6.243, 15.453], [0.46, 0.498, 16.694]]}, "run_times": ["melt and quench of 2 cells with the learned potential PET-MAD, 64 runs (163 atoms): 2,218 to 5,334 s each on 4 vCPUs (AMD EPYC, Intel Xeon).", "r²SCAN relaxation in VASP, 128 runs (163 atoms): 1,166 to 4,806 s each on 16 vCPUs (AMD EPYC, Intel Xeon).", "HSE06 single point in VASP, 4 runs (163 atoms): 1,309 to 2,585 s each on 16 vCPUs (AMD EPYC, Intel Xeon)."]}